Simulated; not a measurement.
{"material": "amorphous SiO₂/largely crystalline HfO₂ with an oxide layer of 75% Dy and 25% Al", "family": "dipole layers between amorphous silica and largely crystalline hafnia", "design": {"dopant": "Dy", "codopant": "Al", "share": 25}, "added_cations_1e14_per_cm2": {"Al": 1.81, "Dy": 5.44}, "method": "Learned potentials made this structure. NEP89 quenched the two films, and PET-MAD relaxed them, and then, with every mass set to 25 u, melted the middle of the stack at 5000 K, held it at 3200 K for 4.5 ps, cooled it to 1400 K in 9 ps and then to 100 K, and relaxed it. r²SCAN in our DFT code at 500 eV (PAW, Γ point, dipole correction) then relaxed it for up to 12 steps, towards 0.12 eV/Å. Atoms tagged 0 stayed where the potentials put them, and those tagged 2 moved as one body. The undoped stacks' and crystalline oxides' values were calculated beforehand in our DFT code, with the same PAW files. A threshold shift is the vacuum step of a blank, which is the same stack with a layer of HfO₂, less this stack's. The learned potential is poor for open 4f shells, so it melted Y in place of Dy, and only the DFT relaxation tells the two apart. There Dy is trivalent, with its 4f electrons held in the core, so their levels are left out of the gap.", "check_against_measurements": "This method missed its check: for six elements, differences between mean shifts were 0.32 V off, where 0.25 was allowed and predicting no change gives 0.44. That supports a large change's direction, and not its size. The other quantities are unchecked. Measured with Al alone, in other stacks: +40 mV for each 10¹⁴/cm² (Suarez-Segovia et al., IEEE Electron Device Letters), and +0.12 V for 0.56 nm of its oxide (Zheng et al., IEEE Transactions on Electron Devices, 2022). Measured with Dy alone, in other stacks: about −0.25 V from a 1 nm cap, of which an unknown share reached the interface (Van Elshocht et al., Journal of Vacuum Science and Technology B 27, 209, 2009).", "limits": "There is no silicon channel, gate metal or fixed charge, and the layer was put at the interface by hand. The potentials have no explicit long-range electrostatics. PET-MAD's energies favour large dipoles more than r²SCAN's do, so it probably exaggerates differences between layers. The slab's free faces can set its gap. The melt's height is fixed by an assumed volume for each oxide, which the added thickness mostly repeats.", "note": "This is one small glass. Its step scatters from glass to glass by 0.6 to 1.2 V, depending on the layer, so only the mean of many is a prediction. A state's shares are as our DFT code divides it among the atoms, and another division would give other shares.", "caution": "Some of these results are doubtful; see the notes after them.", "zero_of_the_shifts": "The blank only adds HfO₂ to HfO₂, which should shift nothing, yet its vacuum step lies 0.26 ± 0.05 V from that of the stack with no layer, for an unknown cause. So the zero of these shifts is unsure by about that much, and those from the blank were mostly more negative than the measured ones.", "threshold_shift_of_all_cells_V": {"mean": -0.287, "standard_error": 0.082, "cells": 128, "mean_from_the_stack_with_no_layer": -0.023}, "r2SCAN": {"vacuum_step_hafnia_less_silica_eV": -1.614, "slab_gap_eV": 4.093, "highest_filled_state_shares": {"O": 0.95, "Si": 0.02, "Hf": 0.01, "Dy": 0.03, "Al": 0.0}, "lowest_empty_state_shares": {"O": 0.41, "Si": 0.0, "Hf": 0.58, "Dy": 0.01, "Al": 0.0}, "threshold_shift_V": 0.186, "largest_force_left_eV_per_angstrom": 0.186, "dopants": {"Al": {"effective_coordination_number": 3.96, "oxygen_bond_angstrom": 1.752, "share_of_its_oxygens_on_Si": 0.29, "share_of_its_oxygens_on_Hf": 0.29}, "Dy": {"effective_coordination_number": 5.35, "oxygen_bond_angstrom": 2.288, "share_of_its_oxygens_on_Si": 0.5, "share_of_its_oxygens_on_Hf": 0.41}}, "Si_O_Si_bridges": 43, "oxygens_on_one_Si": 11, "O_O_bonds": 0}, "structure_from_the_learned_potentials": {"cell_angstrom": [10.5, 10.5, 29.0], "elements": "O Si Si Si O O O Si O O O Si Si O Si O Si Si Si O Si O O Si O O O Si Si O O O O O Si O O Si O O Si O O O O Si O O Si O O O O Si O Si O O O Si Si O O Si O O O O O O O O O O O O O O O Hf O O O Hf O O O Hf O O Hf O Hf O O O O Hf O O O Hf O O Hf O O Hf Hf Hf O O O Hf O Hf O O O O O Hf Hf Hf Hf O O O Hf Hf O O Hf O O O Hf Hf Hf O Hf O O O O Dy O Dy O Dy O O Dy Al Al O Dy O O O O O Dy O", "tags": "00111100000110111001000110100110001110100111110011010100111110001101111012212111111212121221211121122221122121122121221212122111122212221121222111111111111111111111", "positions_angstrom": [[3.377, 3.662, 5.876], [4.443, 4.417, 6.859], [6.82, 6.107, 9.061], [6.994, 1.363, 12.962], [6.938, 5.12, 14.886], [1.725, 5.779, 11.322], [4.053, 10.207, 8.324], [3.452, 9.07, 7.321], [10.32, 10.194, 5.689], [0.429, 7.787, 6.972], [9.6, 4.135, 7.187], [4.574, 10.301, 12.645], [4.924, 0.361, 9.592], [0.727, 4.237, 5.232], [6.15, 4.203, 15.983], [1.727, 3.198, 11.635], [0.936, 7.22, 11.343], [1.226, 7.245, 8.321], [0.24, 4.218, 8.306], [4.878, 5.165, 16.369], [5.361, 7.169, 6.804], [0.87, 9.965, 8.144], [9.397, 2.346, 5.198], [8.289, 7.372, 11.552], [0.615, 1.372, 10.063], [4.699, 8.564, 6.417], [7.973, 8.943, 11.322], [9.644, 3.925, 5.6], [10.428, 0.563, 8.819], [1.77, 8.149, 12.361], [9.058, 10.458, 9.472], [4.219, 6.012, 6.737], [7.773, 5.666, 7.831], [6.551, 6.678, 5.812], [0.366, 2.758, 10.893], [5.035, 2.027, 9.726], [10.29, 3.788, 9.776], [0.819, 9.331, 6.644], [5.327, 1.244, 13.101], [2.749, 7.837, 8.159], [1.814, 3.294, 6.078], [7.79, 6.665, 10.195], [3.127, 10.461, 13.471], [7.384, 2.944, 13.086], [7.778, 0.454, 14.04], [2.631, 4.545, 11.896], [6.019, 4.172, 6.467], [0.948, 5.666, 8.417], [7.744, 10.258, 10.405], [6.432, 10.253, 9.437], [9.992, 1.498, 7.566], [7.452, 6.743, 12.802], [1.41, 1.772, 5.668], [4.85, 3.684, 9.768], [2.364, 9.515, 6.193], [7.235, 5.285, 6.322], [9.874, 7.129, 11.832], [2.98, 4.8, 13.457], [0.813, 7.77, 9.812], [8.921, 3.397, 13.302], [8.063, 6.07, 14.19], [4.112, 3.984, 8.384], [5.928, 7.349, 8.332], [10.37, 1.303, 5.984], [6.114, 4.749, 9.678], [9.174, 4.997, 13.539], [1.483, 3.366, 7.676], [7.445, 0.956, 11.453], [4.326, 10.337, 11.03], [5.516, 2.836, 15.486], [3.983, 4.208, 11.033], [8.346, 4.826, 5.205], [10.406, 6.642, 18.22], [3.392, 5.33, 21.984], [10.39, 0.079, 21.981], [8.631, 1.463, 20.105], [6.89, 7.858, 21.794], [10.346, 1.24, 18.121], [5.268, 3.963, 19.756], [3.393, 8.075, 19.7], [8.696, 9.205, 19.707], [1.673, 9.272, 19.968], [8.641, 10.054, 16.379], [10.392, 3.856, 23.37], [1.592, 1.436, 20.084], [8.64, 2.562, 23.741], [8.613, 3.939, 19.536], [1.641, 1.193, 22.264], [3.338, 1.362, 18.191], [5.14, 7.815, 23.749], [3.392, 3.855, 23.366], [4.777, 10.496, 16.172], [5.143, 1.192, 22.264], [1.65, 6.711, 20.123], [3.33, 4.175, 18.18], [5.056, 9.256, 19.854], [3.39, 2.604, 21.78], [8.502, 0.101, 18.272], [5.139, 1.454, 20.085], [1.645, 5.003, 23.801], [3.391, 0.077, 21.978], [8.641, 6.448, 22.281], [1.64, 2.562, 23.734], [5.113, 7.791, 15.809], [1.709, 5.391, 18.486], [8.641, 10.259, 23.798], [10.392, 5.332, 21.988], [6.891, 8.025, 19.643], [10.39, 9.112, 23.376], [1.619, 0.117, 18.481], [6.743, 9.354, 18.051], [5.141, 2.561, 23.736], [10.384, 2.608, 21.783], [8.638, 5.443, 18.137], [5.142, 5.002, 23.799], [10.41, 8.044, 19.678], [10.382, 7.859, 21.795], [8.638, 7.816, 23.756], [1.599, 1.961, 15.56], [6.89, 2.606, 21.781], [5.134, 6.729, 20.124], [8.64, 1.195, 22.266], [6.929, 2.76, 19.639], [5.143, 6.444, 22.277], [6.892, 3.854, 23.369], [6.9, 6.57, 18.216], [6.892, 4.129, 17.488], [1.606, 3.951, 19.993], [5.136, 0.18, 18.381], [3.391, 9.111, 23.373], [6.893, 5.331, 21.986], [1.642, 10.258, 23.795], [10.397, 2.758, 19.608], [5.14, 10.257, 23.796], [1.638, 7.816, 23.748], [8.643, 5.004, 23.802], [5.073, 5.458, 18.402], [3.374, 2.811, 19.661], [6.891, 9.11, 23.375], [1.65, 5.786, 16.224], [1.641, 6.445, 22.278], [6.892, 0.077, 21.981], [3.389, 7.855, 21.792], [8.659, 6.718, 20.095], [9.3, 5.478, 16.263], [10.481, 7.626, 16.085], [0.188, 3.988, 17.947], [3.548, 6.236, 15.056], [9.49, 2.758, 14.671], [0.478, 3.95, 15.777], [0.377, 9.386, 14.521], [2.593, 8.301, 15.218], [6.801, 9.105, 15.101], [1.928, 9.137, 13.768], [3.901, 8.934, 16.245], [9.754, 2.733, 12.068], [3.761, 1.666, 15.086], [5.465, 9.161, 13.289], [0.274, 9.146, 17.837], [6.869, 1.384, 18.155], [3.409, 6.696, 18.213], [8.456, 7.466, 14.969], [9.932, 0.673, 15.115], [3.292, 9.322, 17.908]]}, "structure_after_r2SCAN": {"cell_angstrom": [10.5, 10.5, 29.0], "elements": "O Si Si Si O O O Si O O O Si Si O Si O Si Si Si O Si O O Si O O O Si Si O O O O O Si O O Si O O Si O O O O Si O O Si O O O O Si O Si O O O Si Si O O Si O O O O O O O O O O O O O O O Hf O O O Hf O O O Hf O O Hf O Hf O O O O Hf O O O Hf O O Hf O O Hf Hf Hf O O O Hf O Hf O O O O O Hf Hf Hf Hf O O O Hf Hf O O Hf O O O Hf Hf Hf O Hf O O O O Dy O Dy O Dy O O Dy Al Al O Dy O O O O O Dy O", "tags": "00111100000110111001000110100110001110100111110011010100111110001101111012212111111212121221211121122221122121122121221212122111122212221121222111111111111111111111", "positions_angstrom": [[3.377, 3.662, 5.876], [4.443, 4.417, 6.859], [6.849, 6.146, 9.061], [6.892, 1.58, 12.652], [6.973, 5.173, 14.482], [1.71, 5.709, 11.261], [4.053, 10.207, 8.324], [3.452, 9.07, 7.321], [10.32, 10.194, 5.689], [0.429, 7.787, 6.972], [9.6, 4.135, 7.187], [4.531, 10.492, 12.426], [4.962, 0.408, 9.486], [0.727, 4.237, 5.232], [6.067, 4.388, 15.536], [1.727, 3.128, 11.556], [0.998, 7.188, 11.292], [1.226, 7.245, 8.321], [0.24, 4.218, 8.306], [4.837, 5.442, 15.793], [5.361, 7.169, 6.804], [0.87, 9.965, 8.144], [9.397, 2.346, 5.198], [8.362, 7.446, 11.488], [0.572, 1.319, 10.103], [4.699, 8.564, 6.417], [8.006, 9.017, 11.286], [9.644, 3.925, 5.6], [10.428, 0.563, 8.819], [1.975, 8.022, 12.279], [9.052, 10.416, 9.375], [4.219, 6.012, 6.737], [7.773, 5.666, 7.831], [6.551, 6.678, 5.812], [0.324, 2.716, 10.892], [5.139, 2.063, 9.64], [10.263, 3.75, 9.774], [0.819, 9.331, 6.644], [5.234, 1.48, 12.754], [2.749, 7.837, 8.159], [1.814, 3.294, 6.078], [7.885, 6.741, 10.116], [3.06, 10.692, 13.171], [7.282, 3.17, 12.649], [7.636, 0.732, 13.791], [2.612, 4.469, 11.826], [6.019, 4.172, 6.467], [0.948, 5.666, 8.417], [7.741, 10.268, 10.298], [6.429, 10.214, 9.341], [9.992, 1.498, 7.566], [7.558, 6.776, 12.693], [1.41, 1.772, 5.668], [4.897, 3.705, 9.744], [2.364, 9.515, 6.193], [7.235, 5.285, 6.322], [9.959, 7.243, 11.812], [2.86, 4.646, 13.422], [0.836, 7.784, 9.797], [8.768, 3.561, 13.133], [8.221, 6.197, 14.151], [4.112, 3.984, 8.384], [5.928, 7.349, 8.332], [10.37, 1.303, 5.984], [6.124, 4.806, 9.695], [9.31, 5.092, 13.241], [1.483, 3.366, 7.676], [7.442, 1.062, 11.217], [4.241, 10.415, 10.848], [5.416, 3.01, 15.142], [3.999, 4.17, 11.021], [8.346, 4.826, 5.205], [10.288, 7.006, 17.598], [3.329, 5.702, 21.349], [10.328, 0.451, 21.346], [8.55, 1.832, 19.477], [6.828, 8.23, 21.158], [10.3, 1.576, 17.569], [5.16, 4.342, 19.182], [3.335, 8.45, 19.091], [8.643, 9.555, 19.057], [1.63, 9.666, 19.444], [8.85, 10.23, 15.898], [10.329, 4.228, 22.734], [1.563, 1.828, 19.48], [8.577, 2.934, 23.106], [8.552, 4.316, 18.996], [1.579, 1.565, 21.628], [3.272, 1.774, 17.514], [5.078, 8.187, 23.114], [3.329, 4.227, 22.731], [4.672, 10.815, 15.642], [5.08, 1.564, 21.628], [1.577, 7.087, 19.48], [3.245, 4.557, 17.564], [5.054, 9.615, 19.226], [3.327, 2.976, 21.145], [8.455, 0.487, 17.683], [5.064, 1.833, 19.442], [1.582, 5.375, 23.165], [3.329, 0.449, 21.342], [8.579, 6.82, 21.646], [1.578, 2.934, 23.099], [4.967, 8.065, 15.445], [1.61, 5.76, 17.838], [8.579, 10.631, 23.162], [10.33, 5.704, 21.353], [6.834, 8.388, 18.995], [10.328, 9.484, 22.741], [1.589, 0.5, 17.918], [6.696, 9.707, 17.349], [5.079, 2.933, 23.1], [10.321, 2.98, 21.147], [8.589, 5.792, 17.609], [5.079, 5.374, 23.164], [10.392, 8.42, 19.06], [10.32, 8.231, 21.159], [8.576, 8.188, 23.12], [1.368, 2.22, 14.988], [6.827, 2.978, 21.146], [5.074, 7.108, 19.494], [8.578, 1.567, 21.631], [6.839, 3.145, 18.993], [5.081, 6.816, 21.642], [6.83, 4.226, 22.734], [6.846, 6.912, 17.598], [6.782, 4.417, 17.065], [1.511, 4.322, 19.344], [5.086, 0.553, 17.759], [3.329, 9.483, 22.737], [6.831, 5.703, 21.35], [1.58, 10.63, 23.159], [10.32, 3.126, 18.983], [5.078, 10.629, 23.16], [1.576, 8.188, 23.112], [8.581, 5.376, 23.166], [4.989, 5.828, 17.815], [3.302, 3.19, 19.029], [6.829, 9.482, 22.74], [1.54, 6.103, 15.695], [1.579, 6.817, 21.642], [6.83, 0.449, 21.346], [3.326, 8.227, 21.157], [8.59, 7.068, 19.467], [9.154, 5.791, 15.599], [10.418, 8.162, 15.541], [0.029, 4.377, 17.318], [3.416, 6.569, 14.623], [9.086, 3.03, 14.63], [0.406, 4.255, 15.119], [0.272, 9.668, 13.838], [2.398, 8.638, 14.924], [6.768, 9.339, 14.848], [1.895, 9.364, 13.378], [3.8, 9.272, 15.769], [9.792, 2.65, 12.163], [3.583, 2.029, 14.642], [5.433, 9.372, 13.055], [0.385, 9.459, 17.293], [6.818, 1.729, 17.535], [3.324, 7.068, 17.59], [8.371, 7.801, 14.7], [9.879, 0.988, 14.5], [3.252, 9.722, 17.413]]}, "notes_on_the_results": {"known_limit": "Where our DFT code holds a lanthanide's 4f shell in the core, it uses pslibrary's PAW files with an added f projector. That projector was set by agreement with VASP, so a repeat in VASP isn't wholly independent. "}, "run_times": ["melt and quench of 2 cells with the learned potential PET-MAD, 64 runs (164 atoms): 2,226 to 5,604 s each on 4 vCPUs (AMD EPYC, Intel Xeon).", "r²SCAN relaxation in our DFT code, 128 runs (164 atoms): 126 to 999 s each on 16 vCPUs (AMD EPYC, Intel Xeon).", "HSE06 single point in our DFT code, 4 runs (164 atoms): 630 to 1,630 s each on 16 vCPUs (AMD EPYC, Intel Xeon)."]}